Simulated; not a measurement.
{"formula": "RbCuCrTe2Se", "space_group": "P2_1/m", "property": "magnetic ground state among collinear orders", "method": {"name": "r²SCAN+rVV10", "program": "dft", "known_error": "On metals of V to Ni other than oxides and halides in our tests, it told rightly whether a magnet has a net moment or is an antiferromagnet in 82 of 96, made strong magnets' net moments 14% too large on average, and gave moments to 13 of 22 that have no magnetic order. Its competing phases and elements may have used any of our builds. Put on one zero, their energies agreed within 0.13 meV per atom in nine of ten, but about one magnetic run in fifty ended in another state."}, "notes": ["The moments are spins alone, and a site's is that within a sphere whose radius is about 0.4 of its atom's shortest bond.", "A label such as Te1 counts that element's sites, in the structure's order.", "The values with spin–orbit coupling rest on a further run, with no atom moved and the spins started along c. All the others leave it out.", "The polarisation is averaged over about 0.1 eV.", "Moments that are too large can reverse the polarisation's sign, as they do in iron.", "In our tests, without rVV10, r²SCAN made most magnetic metals' net moments too large, a few by over half. A weak moment can be several times too large, and even a large one may not be real.", "Without a U, r²SCAN+rVV10 can turn an insulating sulfide or selenide with moments into a metal, as r²SCAN did GaV₄S₈ in our tests, though most such metals had no gap in HSE06 either."], "caution": "Some of these results are doubtful; see the notes after them.", "values": {"magnetic_order": "ferromagnetic", "kind_of_order_is_decided_in_this_method": false, "net_moment_μB_per_formula_unit": 2.55, "magnetisation_T": 0.18, "site_moments_μB": {"Cu": -0.08, "Cr": 2.93, "Te1": -0.11, "Te2": -0.18, "Se": -0.08}, "spin_polarisation_at_fermi_level_percent": 21, "with_spin_orbit": {"sizes_of_spin_moments_μB": {"Cr": 2.94, "Te": 0.15}, "net_spin_moment_μB_per_formula_unit": 2.48}, "without_it_on_the_same_k_points": {"sizes_of_spin_moments_μB": {"Cr": 2.93, "Te": 0.16}, "net_spin_moment_μB_per_formula_unit": 2.45}, "list_of_orders": [{"order": "parallel spins", "energy_meV_per_magnetic_atom": 0}, {"order": "spins opposed in none of the Cr–Cr pairs at 3.92 Å, none at 4.05 Å, none at 7.05 Å and all at 8.01 Å", "energy_meV_per_magnetic_atom": 1.2}, {"order": "spins opposed in none of the Cr–Cr pairs at 3.92 Å, none at 4.05 Å, all at 7.05 Å and all at 8.01 Å", "energy_meV_per_magnetic_atom": 22}, {"order": "spins opposed in none of the Cr–Cr pairs at 3.92 Å, none at 4.05 Å, all at 7.05 Å and none at 8.01 Å", "energy_meV_per_magnetic_atom": 23}, {"order": "spins opposed in all of the Cr–Cr pairs at 3.92 Å, half at 4.05 Å, half at 7.05 Å and half at 8.01 Å", "energy_meV_per_magnetic_atom": 64}]}, "structure": {"cell": {"a": 9.437, "b": 3.916, "c": 9.806, "beta": 115.53}, "sites": [["Rb", "2e", 0.2355, 0.25, 0.2852], ["Cu", "2e", 0.0761, 0.25, 0.5946], ["Cr", "2e", 0.6862, 0.25, 0.1575], ["Te", "2e", 0.1268, 0.25, 0.8733], ["Te", "2e", 0.5207, 0.25, 0.8485], ["Se", "2e", 0.7909, 0.25, 0.4426]], "relaxed_in": "r²SCAN+rVV10", "starting_structure": "a calculated one from the Open Quantum Materials Database"}, "ground_state": {"method": "r²SCAN+rVV10", "program": "dft", "energy_above_hull_meV_per_atom": 56}, "notes_on_the_results": {"notes": ["By their coarse meshes of k-points, the list's energies can be several meV off.", "The magnetic order is undecided, since the lowest states are too close to rank with confidence. One of them has opposed spins and no net moment, and the values are for another.", "This is the lowest state found from 11 collinear starts. The list's distances and energies, per Cr, are from rougher runs with fewer k-points, on the structure relaxed from parallel spins. With the full k-points, and relaxed only where that promised a gain, the best other state lies 1.0 meV per Cr higher. The list leaves out further states, from +30 up."]}}